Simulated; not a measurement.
{"formula": "Cu2C3N3H3I2", "space_group": "Cmc2_1", "property": "relaxed structure and formation energy", "method": {"name": "r²SCAN", "program": "dft", "known_error": "On compounds other than oxides and halides in our tests, it missed measured formation enthalpies by 0.06 eV per atom and volumes by 1.6% on average. Its competing phases and elements may have used any of our builds. Put on one zero, their energies agreed within 0.13 meV per atom in nine of ten, but about one magnetic run in fifty ended in another state."}, "notes": ["The values with spin–orbit coupling rest on a further run, with no atom moved. All the others leave it out.", "The hull is built from a list of measured and predicted phases of these elements, in the same method. Most of those were relaxed by a learned potential and then loosely by DFT, which in a few left the potential's cell as it was.", "In our tests the cohesive energies of 22 transition metals missed by 0.4 eV per atom on average, and a compound carries its elements' errors in proportion.", "The formation energy leaves out zero-point energy, which matters with so much hydrogen.", "An organic compound can lie far above the hull and still keep, since its bonds change only over high barriers.", "A label such as C1 counts that element's sites, in the structure's order.", "The formation energy is relative to fcc Cu, graphite, N₂ molecules, H₂ molecules and solid I₂.", "Our list of phases has no other structure of this formula, so none was compared.", "r²SCAN binds monovalent Cu in halides too weakly against divalent Cu and the metal, by 0.3 to 0.5 eV for each Cu atom in our tests against measurement. So it makes the real CuCl, CuBr and CuI unstable, and halides with less Cu too stable.", "r²SCAN puts Cu's and Ag's filled d levels too high, so such a compound's gap is typically 0.6 to 1.1 eV too narrow, and can close."], "structure": {"cell": {"a": 15.532, "b": 7.729, "c": 6.934}, "sites": [["Cu", "8b", 0.1862, 0.1623, 0], ["C", "4a", 0, 0.2052, 0.0378], ["C", "8b", 0.0723, 0.3952, 0.2251], ["N", "4a", 0, 0.4644, 0.2909], ["N", "8b", 0.0759, 0.2645, 0.098], ["H", "4a", 0, 0.1014, 0.9327], ["H", "8b", 0.1331, 0.4472, 0.2755], ["I", "8b", 0.1823, 0.1604, 0.622]], "relaxed_in": "r²SCAN", "before_relaxation": {"source": "a measured one from the Crystallography Open Database", "space_group": "Cmc2_1", "cell": {"a": 15.38, "b": 7.725, "c": 6.913}, "sites": [["Cu", "8b", 0.1902, 0.1604, 0], ["C", "4a", 0, 0.2125, 0.0414], ["C", "8b", 0.0736, 0.3992, 0.2286], ["N", "4a", 0, 0.4698, 0.2937], ["N", "8b", 0.0764, 0.2682, 0.1023], ["H", "4a", 0, 0.1247, 0.9452], ["H", "8b", 0.1271, 0.4447, 0.2748], ["I", "8b", 0.1779, 0.162, 0.6208]]}}, "values": {"formation_energy_eV_per_atom": -0.032, "energy_above_hull_meV_per_atom": 179, "cohesive_energy_eV_per_atom": 4.23, "band_gap_eV": 1.08, "gap_is_direct": false, "least_direct_gap_eV": 1.09, "density_g_per_cm3": 3.69, "volume_Å3_per_atom": 16.01, "magnetic_order": "none", "formation_energy_with_spin_orbit_eV_per_atom": -0.027, "band_gap_with_spin_orbit_eV": 1.02, "least_direct_gap_with_spin_orbit_eV": 1.02, "dimensions_of_bonding": 3, "is_polar": true, "nearest_neighbours_Å": {"C–H": 1.08, "C–N": 1.32, "Cu–N": 2.0, "Cu–I": 2.6}, "neighbours": {"Cu": "1 N at 2.00 Å and 3 I (1 at 2.60, 1 at 2.62 and 1 at 2.63 Å) [CuNI₃ tetrahedron, angles 104 to 114°]", "C1 and C2": "1 H at 1.08 Å and 2 N at 1.32 to 1.34 Å (N–C–N 124 to 125°)", "N1": "2 C at 1.32 Å (116° apart)", "N2": "2 C at 1.33 and 1.34 Å (115° apart) and 1 Cu at 2.00 Å", "H1 and H2": "1 C at 1.08 Å", "I": "3 Cu (1 at 2.60, 1 at 2.62 and 1 at 2.63 Å)"}, "shortest_distances_of_other_pairs_Å": {"Cu–C": 2.92}, "lowest_mixture_of_other_formulas": [{"formula": "NH4I", "space_group": "P4/nmm", "share_of_atoms": 0.346, "formation_energy_eV_per_atom": -0.481, "structure_is_from": "the Materials Project"}, {"formula": "C", "share_of_atoms": 0.231}, {"formula": "N2", "space_group": "Pa-3", "share_of_atoms": 0.173, "formation_energy_eV_per_atom": -0.016, "structure_is_from": "the Materials Project"}, {"formula": "Cu4I5", "space_group": "I-4", "share_of_atoms": 0.173, "formation_energy_eV_per_atom": -0.238, "structure_is_from": "OQMD"}, {"formula": "Cu", "share_of_atoms": 0.077}], "energy_above_that_mixture_meV_per_atom": 179}, "measured": ["Measured at 150 K: a = 15.380 Å, b = 7.725 Å and c = 6.913 Å (Blake et al., Journal of the Chemical Society Dalton Transactions, 1999; COD 7027414). The relaxed volume is 1.4% larger. In the measured cell, the relaxed fractional coordinates put every atom but H within 0.08 Å of its measured place, and every H within 0.20 Å. A measured place of H is often rough, above all where it was found with X-rays, which hardly see H and put it too near the atom that it is bonded to. One Cu atom's nearest N in the measured crystal lies at 2.06 Å, and in the relaxed one those two lie 2.01 Å apart. Either the calculation or the measurement may be at fault, since published coordinates are often much less sure than the cell.", "Measured: volume 15.79 Å³/atom (150 K, diffraction)."], "notes_on_the_results": {"notes": ["DFT reaches this structure both by itself and after a learned potential has taken the relaxation's first steps. No distortion of lower symmetry was looked for, except any that an order of spins or orbitals brings, so the crystal may be unstable against one.", "Through its 1 N and 3 I, Cu shares corners with 6 Cu (Cu–I–Cu 108 to 112°). That count leaves out C.", "The relaxed crystal is itself among the listed phases, and the Materials Project or the COD lists a sample in its space group.", "No moments survive from a start with parallel spins.", "The band gap is indirect, from Γ to the zone-boundary point k = (1, 0, 0). The least direct gap lies at the zone-boundary point k = (1, 0, 0). Here k is in the reciprocal axes of the conventional cell."]}, "run_times": {"relaxation_and_ground_state": ["The learned potential PET-MAD, first guess at the structure, which DFT may not use (26 atoms): 15 s on 4 vCPUs (Intel Xeon).", "r²SCAN single point, 3 runs (26 atoms): from 10 s (16 k-points) to 46 s (36 k-points, spin-polarised) on 4 vCPUs (AMD EPYC), summing to 1.7 min.", "r²SCAN single point (26 atoms, 90 k-points): 14 s on 16 vCPUs (AMD EPYC).", "r²SCAN relaxation (26 atoms, 36 k-points, 7 steps): 17 s on 16 vCPUs (AMD EPYC).", "r²SCAN relaxation (26 atoms, 16 k-points, 8 steps): 31 s on 4 vCPUs (AMD EPYC).", "r²SCAN single point with band energies (26 atoms, 36 k-points, bands at 33 k-points): 18 s on 16 vCPUs (AMD EPYC).", "r²SCAN single point with band energies (26 atoms, 36 k-points, bands at 8 k-points): 23 s on 4 vCPUs (AMD EPYC).", "r²SCAN+SOC single point with band energies (26 atoms, 16 k-points, bands at 9 k-points): 28 s on 16 vCPUs (AMD EPYC).", "Together these used 32 vCPU-minutes."]}}